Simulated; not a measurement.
{"formula": "ZnGa6Al12", "space_group": "R-3", "property": "orbital make-up of the electronic states", "method": {"name": "r²SCAN, with Löwdin's projections of the states", "program": "our DFT code", "known_error": "In our tests on 61 crystals, our DFT code and VASP agreed within 0.05 eV on a centre and 1 point on a share nine times in ten, but another choice of orbitals often changes a share by 10 to 60% of itself, and typically moves a centre by 0.1 eV, or by 0.3 for an early metal's d and 0.7 for a metal's p."}, "notes": ["Our DFT code projects the states on free atoms' orbitals, made orthogonal by Löwdin's method, and our own script averages over energy, so counts and shares are approximate.", "A shell's centre is the mean energy of the middle 80% of its filled states, over all its element's atoms, and its marks are the means around their 10% and 90% points. Its count includes its share of the bonds, so a formally empty shell has one too.", "In our tests against measurement (in arXiv:1505.05245 and arXiv:2007.11150), r²SCAN put the d states of Zn and Cd 1.6 to 3.2 eV too high.", "Energies are from the Fermi level, and states are counted down to −17 eV. A shell may have gaps between its marks, so its centre is a mean and needn't be a level. Weight in a distant band can pull a mark far out, and the centre too.", "Densities of states are of both spins, and are converged to about 5%, except beside narrow peaks and in dips. Those at the Fermi level are averaged over about 0.1 eV, so beside a steep edge they take in its tail.", "The rest of the states lies in shells that aren't named, such as most elements' outer s, or in no orbital, as between the atoms. Most metals' empty p shells aren't projected on, so their neighbours' counts and shares take in part of that weight."], "structure": {"cell": {"a": 13.511, "c": 6.252}, "sites": [["Zn", "3a", 0, 0, 0], ["Ga", "18f", 0.0249, 0.4125, 0.0688], ["Al", "18f", 0.0414, 0.8988, 0.3298], ["Al", "18f", 0.0724, 0.8404, 0.9158]], "relaxed_in": "r²SCAN", "starting_structure": "a calculated one from the Alexandria database"}, "values": {"filled_shells": {"Zn 3d": {"electrons_per_atom": 9.9, "centre_eV": -8.26, "lower_mark_eV": -8.4, "upper_mark_eV": -7.8}, "Ga 4s": {"electrons_per_atom": 1.1, "centre_eV": -6.04, "lower_mark_eV": -10.3, "upper_mark_eV": -1.3}, "Ga 4p": {"electrons_per_atom": 2.0, "centre_eV": -4.13, "lower_mark_eV": -8.8, "upper_mark_eV": -0.8}, "Al 3p": {"electrons_per_atom": 2.0, "centre_eV": -4.28, "lower_mark_eV": -9.1, "upper_mark_eV": -0.8}}, "states_at_the_fermi_level_per_eV_per_atom": 0.36, "mean_states_per_eV_per_atom_in_ranges_from_the_fermi_level": {"−1.5 to 0 eV": 0.36, "−0.3 to 0 eV": 0.34, "0 to 0.3 eV": 0.38, "0 to 1.5 eV": 0.37}, "shares_at_the_fermi_level_percent": {"Al 3p": 45, "Ga 4p": 22, "Ga 4s": 8, "the rest": 25}, "states_at_the_fermi_level_per_eV_per_atom_of_its_element": {"Zn 3d": 0.021, "Ga 4s": 0.089, "Ga 4p": 0.25, "Al 3p": 0.26}}, "ground_state": {"method": "r²SCAN", "program": "our DFT code", "energy_above_hull_meV_per_atom": 116, "magnetic_order": "none"}, "notes_on_the_results": {"notes": ["Within 1.5 eV of the Fermi level the density of states, per eV and atom and averaged over about 0.1 eV, is highest (0.39) at +1.25 eV. Within 1.5 eV of the Fermi level it is lowest (0.32) at −0.20 eV."]}, "run_times": {"this_property": ["Our DFT code, r²SCAN single point with density of states (19 atoms, 7×7×7 k-mesh, 12×12×12 k-mesh for the density of states): 51 s on 16 vCPUs (AMD EPYC)."]}}